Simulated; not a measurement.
{"formula": "Tl3(SeO4)F", "space_group": "P-43m", "property": "refractive index and optical absorption", "method": {"name": "r²SCAN by independent particles, moved to HSE06's gap, without excitons, local fields, phonons or spin–orbit coupling", "program": "dft", "known_error": "In our tests on 54 crystals with direct gaps over 1.2 eV, it missed the refractive index measured below the gap by 3% on average, while Abbe numbers were about a quarter too high, and absorption near the edge was often only half the measured."}, "notes": ["The onsets share the error of HSE06's gap. In our tests on 150 semiconductors to which it gave 1 to 4 eV, HSE06 missed the measured gap by 0.3 eV on average, and was up to about 1 eV too narrow in ionic ones.", "In our tests on five halides of Tl or Pb, HSE06's gap with the coupling was 0.4 to 1.0 eV narrower than the measured one.", "The remaining notes are on the crystal's structure and ground state.", "The gap in r²SCAN is typically 20 to 30% too narrow, by our tests.", "With spin–orbit coupling a gap in r²SCAN is usually too narrow, so it needn't be nearer the real one than the gap without."], "caution": "Some of these results are doubtful; see the notes after them.", "values": {"refractive_index_at_long_wavelengths": 1.97, "electronic_permittivity": 3.88, "refractive_index_at_589_nm": 2.04, "abbe_number": 19, "onset_of_direct_absorption_at_1_per_μm_eV": 4.06, "onset_above_band_gap_eV": 0.54, "onset_of_direct_absorption_at_10_per_μm_eV": 4.25, "direct_absorption_at_589_nm_per_μm": 0, "efficiency_of_an_ideal_solar_cell_0.5_μm_thick_by_direct_absorption_percent": 0.0}, "structure": {"cell": {"a": 5.688}, "sites": [["Tl", "3c", 0, 0.5, 0.5], ["Se", "1a", 0, 0, 0], ["O", "4e", 0.1677, 0.1677, 0.1677], ["F", "1b", 0.5, 0.5, 0.5]], "relaxed_in": "r²SCAN", "starting_structure": "a calculated one, made by putting other elements into a structure from the Materials Project or the Crystallography Open Database and relaxing it with the learned potential PET-OMat"}, "ground_state": {"method": "r²SCAN", "program": "dft", "energy_above_hull_meV_per_atom": 30, "magnetic_order": "none"}, "notes_on_the_results": {"notes": ["Every transition is moved up by 0.75 eV, which makes the least direct gap 4.06 eV, as in HSE06. The band gap in HSE06 is 3.52 eV, and without phonons nothing is absorbed between the two.", "The transition across r²SCAN's least direct gap, at M, is allowed: its Kane energy 2|p|²/m is 2.50 eV, as a mean over polarisations. That is summed over the 2 transitions within about 0.03 eV of the lowest.", "Up to 11 eV, the mean ε₂, smoothed by 0.1 eV, has 6 peaks, of which the lowest in energy and the most prominent are 4.5 at 4.6 eV, 4.1 at 5.9 eV, 5.3 at 7.0 eV and 3.9 at 9.8 eV.", "Spin–orbit coupling, which is left out, narrows the least direct gap by 0.16 eV, and may move the onsets by as much."]}, "run_times": {"this_property": ["HSE06 single point with band energies (9 atoms, 54 k-points, bands at 3 k-points): 14 s on 16 vCPUs (Intel Xeon).", "r²SCAN single point with independent-particle optics (9 atoms, 5×5×5 k-mesh, 79 bands, k·p interpolation between the k-points): 15 s on 4 vCPUs (Intel Xeon).", "r²SCAN single point with independent-particle optics (9 atoms, 5×5×5 k-mesh, 1 k-point for the optics, 17 empty bands): 7 s on 4 vCPUs (Intel Xeon).", "Together these used 5.2 vCPU-minutes."]}}